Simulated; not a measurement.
{"formula": "La2MgGaSe5", "space_group": "Cmc2_1", "property": "plasma frequency and Fermi velocity", "method": {"name": "r²SCAN+rVV10", "program": "The DFT code and BoltzTraP2 26.3.1", "known_error": "In our tests on 28 metals, its plasma frequencies missed the measured ones by 13% in the median and were mostly too high, most of all in the magnets Fe and FeSn, at 1.7 and 2.6 times the measured."}, "notes": ["BoltzTraP2 interpolated the bands from 1602 irreducible k-points. The sums over the Fermi surface are at 300 K, without spin–orbit coupling. The plasma frequency is Drude's, unscreened. All electrons are taken to have one mean free path λ, which isn't calculated. Correlations that make electrons heavier are left out."], "structure": {"cell": {"a": 4.178, "b": 17.536, "c": 12.057}, "sites": [["La", "4a", 0, 0.1183, 0], ["La", "4a", 0, 0.1312, 0.3701], ["Mg", "4a", 0, 0.2057, 0.665], ["Ga", "4a", 0, 0.442, 0.2317], ["Se", "4a", 0, 0.0459, 0.6323], ["Se", "4a", 0, 0.291, 0.0172], ["Se", "4a", 0, 0.3128, 0.3198], ["Se", "4a", 0, 0.3557, 0.6817], ["Se", "4a", 0, 0.497, 0.9108]], "relaxed_in": "r²SCAN+rVV10", "starting_structure": "a calculated one from the Alexandria database"}, "values": {"plasma_frequency_eV": 2.24, "rms_fermi_velocity_1e5_m_per_s": 4.56, "resistivity_times_mean_free_path_1e-16_ohm_m2": 50.9, "lowest_plasma_frequency_eV": 0.61, "highest_plasma_frequency_eV": 3.62, "resistivity_times_mean_free_path_along_best_axis_1e-16_ohm_m2": 20.8, "resistivity_times_mean_free_path_along_worst_axis_1e-16_ohm_m2": 362}, "ground_state": {"method": "r²SCAN+rVV10", "program": "dft", "energy_above_hull_meV_per_atom": 96, "magnetic_order": "none"}, "notes_on_the_results": {"notes": ["The plasma frequency is 3.62 eV along a, 1.26 along c and 0.61 along b, with a root mean square of 2.24. On their own k-mesh, these sums have 0.23 states per eV and atom at the Fermi level.", "The resistivity times λ is 20.8 × 10⁻¹⁶ Ω m² along a, 123 along c and 362 along b, with a harmonic mean of 50.9."]}, "run_times": {"this_property": ["r²SCAN+rVV10 single point with band energies, 10 runs (18 atoms, 120 k-points): from 20 s (bands at 48 k-points) to 2.5 min (bands at 801 k-points) on 16 vCPUs (AMD EPYC), summing to 18 min.", "BoltzTraP2, band interpolation and Boltzmann transport, 5 runs (18 atoms, 6 bands): from 2 s (48 irreducible k-points) to 14 s (1,602 irreducible k-points) on 4 vCPUs (AMD EPYC), summing to 25 s.", "Together these used 4.9 vCPU-hours."]}}